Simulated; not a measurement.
{"material": "NbRh on H-terminated diamond(110)", "family": "contacts to diamond", "design": {"semiconductor": "diamond", "face": "(110)", "contact": "NbRh", "termination": "H"}, "name": "NbRh on H-terminated diamond(110)", "semiconductor": "diamond", "semiconductor_face": "(110)", "contact": "NbRh", "contact_structure": "relaxed from COD 2310202", "contact_space_group": "P4/mmm", "spin": "none, so any magnetic order is left out", "terminating_element": "H", "segregated_element": null, "method": "Periodic cells of alternating semiconductor and contact, each with two interfaces and its own orientation of the contact, which takes the strain. The learned potential PET-MAD chose each cell's endings and arrangement. Our DFT code then relaxed all but the semiconductor's middle in r²SCAN (PAW, 480 eV). A barrier joins r²SCAN's Fermi level to the bulk's HSE06 band edges through the electrostatic potential in that middle, with spin–orbit coupling in the valence edge. It and the interface energy are means of the cell's two interfaces. The interface energy is against the bulk semiconductor and the strained contact, whose strain energy is the learned potential's, at the chemical potentials given, which are in the middle of any range that is left free, and against the pure element for any added atoms. That with no reservoir has each cell at the potentials that favour it least, of those that the two crystals allow. A relaxation has settled once its forces are under 0.12 eV/Å and the next step promises under 0.03 eV, or once they are under 0.35 eV/Å and two steps have gained under 0.03 eV.", "check_against_measurements": {"summary": "This method failed its comparison with measurements on such contacts. Against published hole barriers of 38 contacts on bare or terminated diamond, it was 0.62 eV off (root mean square), and 0.31 eV too high on average. The difference between two contacts or terminations was 0.66 eV off, which ties with the 0.67 eV of predicting none. Compounds and interface energies are unchecked. That comparison came before terminated faces were made to keep their order, and a rerun of most of those cases was no better. The calculated gap is 5.30 eV, against a measured 5.47 (as quoted by Baumann and Nemanich, Journal of Applied Physics 83, 2072, 1998). So these values are this method's, and aren't known to be a real contact's.", "properties": {}}, "notes": ["with one cell, the barrier is that of the arrangement found, and another search could give a different one", "every interface is clean and at 0 K; the search lets the outer 3 to 4 Å of each crystal mix, which for a reactive metal can take up most or all of the contact, as that may be only 11 Å thick", "the search is short and can miss the lowest arrangement, and the barriers have no image lowering or band bending", "the k-mesh is shifted to leave out the zone's centre, so states at a band's very edge aren't sampled; a negative barrier means that the Fermi level lies in the band, and its size is rough", "VASP supplied the band edges' small steps from the k-mesh to the true extrema, and the spin–orbit shift", "each face has one terminating atom for each of its outer atoms, and the search favoured arrangements that keep that layer on it under the contact"], "caution": "Some of these results are doubtful; see the notes after them.", "electron_barrier_eV": 4.85, "hole_barrier_eV": 0.44, "hse06_band_gap_eV": 5.3, "interface_energy_J_per_m2": 1.31, "interface_energy_with_no_reservoir_J_per_m2": 1.51, "values_are": "means over the cells", "cells_without_a_result": 0, "barrier_standard_error_eV": 0.14, "barrier_standard_error_is": "from the 0.14 eV by which such a contact's cells usually scatter", "chemical_potentials_against_the_elements_eV": {"C": 0.0, "Nb": -0.45, "Rh": -0.45}, "cells": [{"contact_face": "(111)", "contact_strains_percent": [2.1, 0.3], "area_angstrom2": 53.8, "formula": "C168H24Nb21Rh24", "electron_barrier_eV": 4.85, "hole_barrier_eV": 0.44, "interface_energy_J_per_m2": 1.31, "k_mesh": [4, 4, 1], "largest_force_eV_per_angstrom": 0.261, "relaxation_settled": true, "thickest_mixed_layer_angstrom": 0.0, "contact_atoms": 45, "contact_atoms_over_3.6_angstrom_from_the_semiconductors": 39, "structure_from_the_learned_potential": {"lattice_angstrom": [[2.518, 7.121, 0.0], [-7.553, 0.0, 0.0], [-3.52, -1.233, 34.436]], "species": ["Nb", "Nb", "Nb", "Rh", "Rh", "Rh", "Nb", "Nb", "Nb", "Rh", "Rh", "Rh", "H", "H", "H", "H", "H", "H", "H", "H", "H", "H", "H", "H", "C", "C", "C", "C", "C", "C", "C", "C", "C", "C", "C", "C", "C", "C", "C", "C", "C", "C", "C", "C", "C", "C", "C", "C", "C", "C", "C", "C", "C", "C", "C", "C", "C", "C", "C", "C", "C", "C", "C", "C", "C", "C", "C", "C", "C", "C", "C", "C", "C", "C", "C", "C", "C", "C", "C", "C", "C", "C", "C", "C", "C", "C", "C", "C", "C", "C", "C", "C", "C", "C", "C", "C", "C", "C", "C", "C", "C", "C", "C", "C", "C", "C", "C", "C", "C", "C", "C", "C", "C", "C", "C", "C", "C", "C", "C", "C", "C", "C", "C", "C", "C", "C", "C", "C", "C", "C", "C", "C", "C", "C", "C", "C", "C", "C", "C", "C", "C", "C", "C", "C", "C", "C", "C", "C", "C", "C", "C", "C", "C", "C", "C", "C", "C", "C", "C", "C", "C", "C", "C", "C", "C", "C", "C", "C", "C", "C", "C", "C", "C", "C", "C", "C", "C", "C", "C", "C", "C", "C", "C", "C", "C", "C", "C", "C", "C", "C", "C", "C", "H", "H", "H", "H", "H", "H", "H", "H", "H", "H", "H", "H", "Rh", "Rh", "Rh", "Nb", "Nb", "Nb", "Rh", "Rh", "Rh", "Nb", "Nb", "Nb", "Rh", "Rh", "Rh", "Nb", "Nb", "Nb", "Rh", "Rh", "Rh", "Nb", "Nb", "Nb", "Rh", "Rh", "Rh", "Nb", "Nb", "Nb", "Rh", "Rh", "Rh"], "cartesian_positions_angstrom": [[0.977, 3.38, -15.042], [-3.022, 5.891, -15.035], [-2.252, 1.058, -14.97], [-3.926, 3.404, -14.094], [0.439, 0.824, -13.967], [-0.434, 5.557, -13.978], [-4.541, 1.037, -13.22], [-1.48, 3.188, -13.229], [2.047, 5.631, -13.136], [-2.891, 5.6, -12.622], [1.218, 3.153, -12.614], [-1.988, 0.638, -12.474], [-1.257, 1.22, -10.342], [-0.004, 6.801, -10.337], [-0.004, 3.24, -10.336], [-3.772, 1.202, -10.327], [-5.032, 3.245, -10.333], [-3.779, 4.768, -10.34], [-2.521, 3.249, -10.331], [-1.257, 4.769, -10.327], [-2.514, 6.796, -10.337], [-6.298, 1.212, -10.327], [1.256, 4.769, -10.337], [-5.028, 6.814, -10.334], [-5.036, 2.651, -9.407], [-2.522, 2.656, -9.407], [-1.263, 1.806, -9.4], [-3.777, 1.8, -9.402], [-6.297, 1.801, -9.403], [-0.003, 2.651, -9.404], [-1.259, 5.361, -9.404], [-5.034, 6.218, -9.412], [-3.78, 5.36, -9.41], [0.002, 6.211, -9.402], [-2.52, 6.207, -9.406], [1.262, 5.364, -9.41], [-0.003, 3.567, -8.177], [-5.041, 3.566, -8.178], [-1.262, 4.448, -8.175], [-2.522, 3.567, -8.175], [-3.78, 0.883, -8.178], [-2.52, 0.004, -8.177], [-3.782, 4.449, -8.181], [-1.26, 0.883, -8.179], [1.255, 4.45, -8.182], [-5.037, -0.001, -8.18], [-6.296, 0.882, -8.178], [-7.554, 0.001, -8.179], [1.259, 5.338, -6.919], [-1.255, 5.344, -6.918], [-2.52, 6.226, -6.921], [-3.774, 1.775, -6.917], [-1.262, 1.781, -6.92], [0.004, 6.233, -6.916], [-2.52, 2.672, -6.915], [-5.033, 2.664, -6.922], [-5.039, 6.234, -6.917], [-3.783, 5.34, -6.918], [-6.294, 1.778, -6.92], [-0.001, 2.667, -6.921], [-1.26, 0.893, -5.661], [-2.517, 3.564, -5.657], [-6.294, 0.891, -5.66], [-3.782, 0.889, -5.657], [0.003, 3.56, -5.664], [-5.036, 3.558, -5.667], [-2.521, 7.118, -5.664], [-5.037, 7.125, -5.66], [1.261, 4.452, -5.659], [-3.779, 4.45, -5.662], [-1.255, 4.452, -5.662], [-0.001, 7.126, -5.66], [-2.518, 2.668, -4.403], [-5.038, 2.672, -4.406], [-1.26, 1.781, -4.403], [-0.001, 2.67, -4.406], [-6.295, 1.783, -4.404], [-3.779, 1.783, -4.402], [-2.519, 6.232, -4.405], [1.259, 5.341, -4.401], [-5.036, 6.233, -4.404], [-3.778, 5.341, -4.404], [0.001, 6.233, -4.405], [-1.258, 5.342, -4.404], [-2.518, 0.0, -3.147], [-1.259, 4.451, -3.147], [-2.518, 3.561, -3.147], [-3.777, 0.89, -3.147], [-7.553, 0.0, -3.147], [1.259, 4.451, -3.147], [0.0, 3.561, -3.147], [-1.259, 0.89, -3.147], [-5.036, 0.0, -3.147], [-3.777, 4.451, -3.147], [-5.036, 3.561, -3.147], [-6.294, 0.89, -3.147], [-1.259, 1.78, -1.888], [0.0, 6.231, -1.888], [-1.259, 5.341, -1.888], [-2.518, 2.67, -1.888], [-6.294, 1.78, -1.888], [-5.036, 6.231, -1.888], [1.259, 5.341, -1.888], [0.0, 2.67, -1.888], [-3.777, 1.78, -1.888], [-2.518, 6.231, -1.888], [-3.777, 5.341, -1.888], [-5.036, 2.67, -1.888], [0.0, 3.561, -0.629], [-1.259, 0.89, -0.629], [-2.518, 0.0, -0.629], [-1.259, 4.451, -0.629], [-5.036, 3.561, -0.629], [-6.294, 0.89, -0.629], [0.0, 0.0, -0.629], [1.259, 4.451, -0.629], [-2.518, 3.561, -0.629], [-3.777, 0.89, -0.629], [-5.036, 0.0, -0.629], [-3.777, 4.451, -0.629], [1.259, 5.341, 0.629], [0.0, 2.67, 0.629], [-1.259, 1.78, 0.629], [0.0, 6.231, 0.629], [-3.777, 5.341, 0.629], [-5.036, 2.67, 0.629], [-6.294, 1.78, 0.629], [-5.036, 6.231, 0.629], [-1.259, 5.341, 0.629], [-2.518, 2.67, 0.629], [-3.777, 1.78, 0.629], [-2.518, 6.231, 0.629], [-7.553, 0.0, 1.888], [1.259, 4.451, 1.888], [0.0, 3.561, 1.888], [-1.259, 0.89, 1.888], [-5.036, 0.0, 1.888], [-3.777, 4.451, 1.888], [-5.036, 3.561, 1.888], [-6.294, 0.89, 1.888], [-2.518, 0.0, 1.888], [-1.259, 4.451, 1.888], [-2.518, 3.561, 1.888], [-3.777, 0.89, 1.888], [-6.294, 1.78, 3.147], [-5.036, 6.231, 3.147], [1.259, 5.341, 3.147], [0.0, 2.67, 3.147], [-3.777, 1.78, 3.147], [-2.518, 6.231, 3.147], [-3.777, 5.341, 3.147], [-5.036, 2.67, 3.147], [-1.259, 1.78, 3.147], [0.0, 6.231, 3.147], [-1.259, 5.341, 3.147], [-2.518, 2.67, 3.147], [-6.297, 0.892, 4.408], [1.253, 4.456, 4.409], [-0.003, 0.002, 4.403], [-0.004, 3.561, 4.402], [-1.267, 0.886, 4.402], [-2.523, 3.566, 4.403], [-1.261, 4.454, 4.406], [-2.53, 0.0, 4.403], [-5.046, 3.558, 4.405], [-5.04, -0.001, 4.405], [-3.788, 4.449, 4.403], [-3.785, 0.893, 4.404], [-0.009, 2.672, 5.663], [-5.036, 6.228, 5.662], [-6.305, 1.788, 5.667], [-1.263, 1.782, 5.659], [-2.529, 6.23, 5.666], [1.256, 5.35, 5.668], [-2.52, 2.668, 5.659], [-3.782, 5.339, 5.666], [-1.27, 5.348, 5.666], [-5.042, 2.665, 5.665], [-0.007, 6.226, 5.66], [-3.781, 1.785, 5.665], [-0.005, 0.022, 6.888], [-1.263, 4.43, 6.889], [-5.045, 0.015, 6.9], [-0.005, 3.578, 6.895], [-5.046, 3.58, 6.891], [-1.27, 0.863, 6.882], [-3.786, 4.428, 6.895], [-3.787, 0.866, 6.888], [-2.523, 3.581, 6.887], [1.251, 4.435, 6.893], [-6.301, 0.871, 6.892], [-2.53, 0.01, 6.894], [-1.259, 1.462, 7.801], [-1.26, 5.027, 7.817], [-2.528, 6.539, 7.825], [-0.006, 2.988, 7.82], [-0.009, 6.538, 7.815], [-3.783, 5.01, 7.822], [-5.027, 6.545, 7.82], [-2.523, 2.996, 7.816], [1.254, 5.039, 7.814], [-6.3, 1.459, 7.82], [-5.038, 2.988, 7.828], [-3.792, 1.455, 7.826], [-4.793, 2.005, 9.956], [2.086, 6.656, 10.118], [-1.334, 4.165, 10.119], [-2.764, 6.586, 10.713], [1.281, 4.174, 10.622], [-2.244, 1.635, 10.707], [0.342, 1.863, 11.462], [-3.8, 4.212, 11.476], [-0.324, 6.385, 11.594], [-4.539, 1.598, 12.459], [-5.217, 6.415, 12.538], [-1.216, 3.906, 12.531], [-1.868, 1.403, 13.268], [-6.125, 3.909, 13.186], [-2.655, 6.139, 13.297], [-6.706, 1.268, 14.199], [-3.477, 3.549, 14.204], [-0.024, 5.979, 14.317], [-4.05, 0.936, 15.088], [-0.719, 3.336, 15.081], [-4.873, 5.714, 15.102], [-1.369, 0.717, 15.959], [-5.56, 3.103, 15.918], [-2.221, 5.444, 16.007], [-6.24, 0.492, 16.84], [-2.896, 2.835, 16.83], [0.497, 5.221, 16.849], [-3.596, 0.166, 17.726], [-0.188, 2.584, 17.608], [-4.306, 5.0, 17.726], [-0.879, 0.041, 18.649], [-5.111, 2.407, 18.636], [-1.642, 4.65, 18.741]]}, "structure_relaxed_in_r2scan": {"lattice_angstrom": [[2.518, 7.121, 0.0], [-7.553, 0.0, 0.0], [-3.624, -1.11, 34.643]], "species": ["Nb", "Nb", "Nb", "Rh", "Rh", "Rh", "Nb", "Nb", "Nb", "Rh", "Rh", "Rh", "H", "H", "H", "H", "H", "H", "H", "H", "H", "H", "H", "H", "C", "C", "C", "C", "C", "C", "C", "C", "C", "C", "C", "C", "C", "C", "C", "C", "C", "C", "C", "C", "C", "C", "C", "C", "C", "C", "C", "C", "C", "C", "C", "C", "C", "C", "C", "C", "C", "C", "C", "C", "C", "C", "C", "C", "C", "C", "C", "C", "C", "C", "C", "C", "C", "C", "C", "C", "C", "C", "C", "C", "C", "C", "C", "C", "C", "C", "C", "C", "C", "C", "C", "C", "C", "C", "C", "C", "C", "C", "C", "C", "C", "C", "C", "C", "C", "C", "C", "C", "C", "C", "C", "C", "C", "C", "C", "C", "C", "C", "C", "C", "C", "C", "C", "C", "C", "C", "C", "C", "C", "C", "C", "C", "C", "C", "C", "C", "C", "C", "C", "C", "C", "C", "C", "C", "C", "C", "C", "C", "C", "C", "C", "C", "C", "C", "C", "C", "C", "C", "C", "C", "C", "C", "C", "C", "C", "C", "C", "C", "C", "C", "C", "C", "C", "C", "C", "C", "C", "C", "C", "C", "C", "C", "C", "C", "C", "C", "C", "C", "H", "H", "H", "H", "H", "H", "H", "H", "H", "H", "H", "H", "Rh", "Rh", "Rh", "Nb", "Nb", "Nb", "Rh", "Rh", "Rh", "Nb", "Nb", "Nb", "Rh", "Rh", "Rh", "Nb", "Nb", "Nb", "Rh", "Rh", "Rh", "Nb", "Nb", "Nb", "Rh", "Rh", "Rh", "Nb", "Nb", "Nb", "Rh", "Rh", "Rh"], "cartesian_positions_angstrom": [[0.977, 3.288, -15.167], [-2.93, 5.869, -15.159], [-2.102, 0.933, -15.114], [-3.984, 3.499, -14.222], [0.513, 0.733, -14.1], [-0.355, 5.499, -14.107], [-4.595, 1.183, -13.237], [-1.581, 3.337, -13.24], [2.037, 5.649, -13.187], [-2.869, 5.723, -12.77], [1.086, 3.199, -12.768], [-2.063, 0.8, -12.688], [-1.255, 1.217, -10.332], [-0.005, 6.795, -10.335], [0.009, 3.233, -10.337], [-3.763, 1.212, -10.335], [-5.039, 3.233, -10.333], [-3.771, 4.771, -10.328], [-2.526, 3.253, -10.327], [-1.259, 4.78, -10.338], [-2.512, 6.797, -10.335], [-6.303, 1.199, -10.324], [1.245, 4.769, -10.325], [-5.03, 6.806, -10.325], [-5.037, 2.649, -9.406], [-2.518, 2.654, -9.409], [-1.26, 1.801, -9.402], [-3.775, 1.801, -9.407], [-6.293, 1.792, -9.405], [0.003, 2.646, -9.407], [-1.257, 5.362, -9.412], [-5.036, 6.21, -9.404], [-3.776, 5.36, -9.405], [-0.002, 6.212, -9.406], [-2.516, 6.214, -9.405], [1.256, 5.364, -9.403], [0.006, 3.563, -8.181], [-5.032, 3.559, -8.178], [-1.255, 4.449, -8.184], [-2.516, 3.565, -8.18], [-3.778, 0.887, -8.179], [-2.519, 0.003, -8.179], [-3.776, 4.446, -8.179], [-1.259, 0.888, -8.176], [1.266, 4.45, -8.177], [-5.04, 0.006, -8.176], [-6.301, 0.886, -8.173], [-7.556, -0.0, -8.176], [1.258, 5.342, -6.913], [-1.258, 5.34, -6.92], [-2.516, 6.229, -6.918], [-3.776, 1.781, -6.917], [-1.258, 1.781, -6.915], [-0.002, 6.23, -6.918], [-2.517, 2.671, -6.919], [-5.034, 2.67, -6.916], [-5.034, 6.228, -6.914], [-3.775, 5.339, -6.918], [-6.296, 1.783, -6.916], [-0.002, 2.674, -6.915], [-1.254, 0.887, -5.661], [-2.521, 3.561, -5.662], [-6.292, 0.891, -5.661], [-3.773, 0.889, -5.664], [-0.004, 3.566, -5.659], [-5.04, 3.562, -5.662], [-2.515, 7.124, -5.664], [-5.03, 7.122, -5.661], [1.256, 4.45, -5.659], [-3.78, 4.447, -5.661], [-1.265, 4.452, -5.664], [0.002, 7.123, -5.664], [-2.52, 2.67, -4.406], [-5.034, 2.672, -4.405], [-1.259, 1.78, -4.404], [-0.0, 2.673, -4.405], [-6.294, 1.782, -4.404], [-3.777, 1.777, -4.406], [-2.52, 6.231, -4.406], [1.26, 5.342, -4.404], [-5.036, 6.233, -4.403], [-3.78, 5.341, -4.405], [0.001, 6.232, -4.406], [-1.259, 5.342, -4.405], [-2.518, 0.0, -3.147], [-1.259, 4.451, -3.147], [-2.518, 3.561, -3.147], [-3.777, 0.89, -3.147], [-7.553, 0.0, -3.147], [1.259, 4.451, -3.147], [0.0, 3.561, -3.147], [-1.259, 0.89, -3.147], [-5.036, 0.0, -3.147], [-3.777, 4.451, -3.147], [-5.036, 3.561, -3.147], [-6.294, 0.89, -3.147], [-1.259, 1.78, -1.888], [0.0, 6.231, -1.888], [-1.259, 5.341, -1.888], [-2.518, 2.67, -1.888], [-6.294, 1.78, -1.888], [-5.036, 6.231, -1.888], [1.259, 5.341, -1.888], [0.0, 2.67, -1.888], [-3.777, 1.78, -1.888], [-2.518, 6.231, -1.888], [-3.777, 5.341, -1.888], [-5.036, 2.67, -1.888], [0.0, 3.561, -0.629], [-1.259, 0.89, -0.629], [-2.518, 0.0, -0.629], [-1.259, 4.451, -0.629], [-5.036, 3.561, -0.629], [-6.294, 0.89, -0.629], [0.0, 0.0, -0.629], [1.259, 4.451, -0.629], [-2.518, 3.561, -0.629], [-3.777, 0.89, -0.629], [-5.036, 0.0, -0.629], [-3.777, 4.451, -0.629], [1.259, 5.341, 0.629], [0.0, 2.67, 0.629], [-1.259, 1.78, 0.629], [0.0, 6.231, 0.629], [-3.777, 5.341, 0.629], [-5.036, 2.67, 0.629], [-6.294, 1.78, 0.629], [-5.036, 6.231, 0.629], [-1.259, 5.341, 0.629], [-2.518, 2.67, 0.629], [-3.777, 1.78, 0.629], [-2.518, 6.231, 0.629], [-7.553, 0.0, 1.888], [1.259, 4.451, 1.888], [0.0, 3.561, 1.888], [-1.259, 0.89, 1.888], [-5.036, 0.0, 1.888], [-3.777, 4.451, 1.888], [-5.036, 3.561, 1.888], [-6.294, 0.89, 1.888], [-2.518, 0.0, 1.888], [-1.259, 4.451, 1.888], [-2.518, 3.561, 1.888], [-3.777, 0.89, 1.888], [-6.294, 1.78, 3.147], [-5.036, 6.231, 3.147], [1.259, 5.341, 3.147], [0.0, 2.67, 3.147], [-3.777, 1.78, 3.147], [-2.518, 6.231, 3.147], [-3.777, 5.341, 3.147], [-5.036, 2.67, 3.147], [-1.259, 1.78, 3.147], [0.0, 6.231, 3.147], [-1.259, 5.341, 3.147], [-2.518, 2.67, 3.147], [-6.292, 0.891, 4.403], [1.262, 4.454, 4.404], [0.001, 0.001, 4.406], [0.004, 3.56, 4.405], [-1.259, 0.894, 4.406], [-2.518, 3.562, 4.404], [-1.257, 4.453, 4.407], [-2.516, 0.0, 4.405], [-5.034, 3.561, 4.403], [-5.036, -0.002, 4.406], [-3.778, 4.452, 4.405], [-3.778, 0.889, 4.406], [0.003, 2.669, 5.667], [-5.035, 6.228, 5.668], [-6.294, 1.783, 5.663], [-1.258, 1.79, 5.666], [-2.515, 6.225, 5.667], [1.257, 5.344, 5.668], [-2.519, 2.671, 5.668], [-3.775, 5.346, 5.664], [-1.255, 5.343, 5.671], [-5.035, 2.668, 5.667], [0.0, 6.23, 5.667], [-3.775, 1.785, 5.667], [-0.0, 0.023, 6.895], [-1.26, 4.434, 6.903], [-5.036, 0.023, 6.89], [-0.001, 3.579, 6.898], [-5.032, 3.583, 6.893], [-1.261, 0.875, 6.893], [-3.776, 4.435, 6.893], [-3.775, 0.87, 6.894], [-2.52, 3.582, 6.896], [1.259, 4.428, 6.895], [-6.294, 0.874, 6.893], [-2.516, 0.019, 6.897], [-1.257, 1.468, 7.816], [-1.259, 5.012, 7.836], [-2.517, 6.551, 7.815], [-0.002, 2.989, 7.821], [0.002, 6.553, 7.819], [-3.778, 5.018, 7.818], [-5.031, 6.566, 7.832], [-2.52, 3.001, 7.823], [1.255, 5.022, 7.82], [-6.289, 1.459, 7.816], [-5.027, 2.994, 7.822], [-3.784, 1.452, 7.829], [-4.675, 1.841, 10.141], [2.269, 6.556, 10.215], [-1.342, 4.027, 10.22], [-2.619, 6.419, 10.691], [1.31, 4.109, 10.637], [-2.13, 1.444, 10.69], [0.316, 1.895, 11.543], [-3.848, 4.256, 11.551], [-0.218, 6.248, 11.67], [-4.608, 1.696, 12.565], [-5.179, 6.46, 12.617], [-1.272, 3.879, 12.608], [-1.948, 1.412, 13.243], [-6.179, 3.994, 13.2], [-2.647, 6.22, 13.259], [-6.768, 1.29, 14.344], [-3.471, 3.63, 14.34], [-0.058, 6.036, 14.461], [-4.096, 1.001, 15.117], [-0.749, 3.394, 15.14], [-4.895, 5.765, 15.161], [-1.392, 0.752, 16.043], [-5.565, 3.139, 15.954], [-2.254, 5.49, 16.133], [-6.24, 0.508, 16.972], [-2.925, 2.865, 16.927], [0.482, 5.233, 16.95], [-3.565, 0.221, 17.742], [-0.212, 2.591, 17.627], [-4.349, 5.002, 17.747], [-0.832, 0.099, 18.848], [-5.176, 2.416, 18.83], [-1.643, 4.64, 18.889]]}}], "notes_on_the_results": {"notes": ["at hole barriers under 0.59 eV the Fermi level is inside r²SCAN's own valence band, whose holes may hold the barrier up", "the search could add or remove atoms at the chemical potentials given, as if from a reservoir, and the interface energy includes what that gained; had the two crystals been their only source, with pure elements left over, the same cells would give 1.51 J/m², or less if those elements reacted in turn"]}, "run_times": ["structure search with the learned potential PET-MAD, 3 runs (147 to 237 atoms): 993 to 1,759 s each on 16 vCPUs (AMD EPYC).", "r²SCAN relaxation in our DFT code (237 atoms): 290 s on 16 vCPUs (AMD EPYC).", "r²SCAN single point in our DFT code (237 atoms): 1,057 s on 16 vCPUs (Intel Xeon)."]}